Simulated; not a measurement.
{"formula": "Cu5Au4Zn", "space_group": "C2/m", "property": "orbital make-up of the electronic states", "method": {"name": "r²SCAN, with Löwdin's projections of the states", "program": "our DFT code", "known_error": "In our tests on 61 crystals, our DFT code and VASP agreed within 0.05 eV on a centre and 1 point on a share nine times in ten, but another choice of orbitals often changes a share by 10 to 60% of itself, and typically moves a centre by 0.1 eV, or by 0.3 for an early metal's d and 0.7 for a metal's p."}, "notes": ["Our DFT code projects the states on free atoms' orbitals, made orthogonal by Löwdin's method, and our own script averages over energy, so counts and shares are approximate.", "A shell's centre is the mean energy of the middle 80% of its filled states, over all its element's atoms, and its marks are the means around their 10% and 90% points. Its count includes its share of the bonds, so a formally empty shell has one too.", "In our tests against measurement (in arXiv:1505.05245 and arXiv:2007.11150), r²SCAN put the d states of Zn and Cd 1.6 to 3.2 eV too high.", "Energies are from the Fermi level, and states are counted down to −12 eV, or −17 for Zn 3d. A shell may have gaps between its marks, so its centre is a mean and needn't be a level. Weight in a distant band can pull a mark far out, and the centre too.", "Densities of states are of both spins, and are converged to about 5%, except beside narrow peaks and in dips. Those at the Fermi level are averaged over about 0.1 eV, so beside a steep edge they take in its tail.", "These states are calculated without spin–orbit coupling, which would split Au 5d."], "caution": "Some of these results are doubtful; see the notes after them.", "structure": {"cell": {"a": 13.887, "b": 3.919, "c": 5.38, "beta": 104.32}, "sites": [["Cu", "2a", 0, 0, 0], ["Cu", "4i", 0.1967, 0, 0.1047], ["Cu", "4i", 0.4, 0, 0.6962], ["Au", "4i", 0.1999, 0, 0.6074], ["Au", "4i", 0.4051, 0, 0.1838], ["Zn", "2c", 0, 0, 0.5]], "relaxed_in": "r²SCAN", "starting_structure": "a calculated one from the Alexandria database"}, "values": {"filled_shells": {"Cu 3d": {"electrons_per_atom": 9.8, "centre_eV": -2.69, "lower_mark_eV": -4.4, "upper_mark_eV": -1.9}, "Au 5d": {"electrons_per_atom": 9.7, "centre_eV": -5.09, "lower_mark_eV": -6.7, "upper_mark_eV": -2.6}, "Zn 3d": {"electrons_per_atom": 10.0, "centre_eV": -7.82, "lower_mark_eV": -8.0, "upper_mark_eV": -6.6}}, "states_at_the_fermi_level_per_eV_per_atom": 0.3, "mean_states_per_eV_per_atom_in_ranges_from_the_fermi_level": {"−1.5 to 0 eV": 0.31, "−0.3 to 0 eV": 0.28, "0 to 0.3 eV": 0.29, "0 to 1.5 eV": 0.26}, "shares_at_the_fermi_level_percent": {"Cu 3d": 17, "Au 5d": 13, "the rest": 70}, "states_at_the_fermi_level_per_eV_per_atom_of_its_element": {"Cu 3d": 0.099, "Au 5d": 0.096, "Zn 3d": 0.006}}, "ground_state": {"method": "r²SCAN", "program": "our DFT code", "energy_above_hull_meV_per_atom": 11, "magnetic_order": "none"}, "notes_on_the_results": {"notes": ["Within 1.5 eV of the Fermi level the density of states, per eV and atom and averaged over about 0.1 eV, is highest (0.43) at the lower end of that range. Within 1.5 eV of the Fermi level it is lowest (0.23) at the upper end of that range.", "The rest of the states lies in shells that aren't named, such as most elements' outer s, or in no orbital, as between the atoms. At the Fermi level it is so large that the named shells are a poor description. Most metals' empty p shells aren't projected on, so their neighbours' counts and shares take in part of that weight."]}, "run_times": {"this_property": ["Our DFT code, r²SCAN single point with density of states (10 atoms, 700 k-points, 4,212-point k-mesh for the density of states): 86 s on 16 vCPUs (AMD EPYC)."]}}